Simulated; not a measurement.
{"formula": "LaZn2Al4", "space_group": "Cmmm", "property": "plasma frequency and Fermi velocity", "method": {"name": "r²SCAN", "program": "The DFT code and BoltzTraP2 26.3.1", "known_error": "In our tests on 28 metals, its plasma frequencies missed the measured ones by 13% in the median and were mostly too high, most of all in the magnets Fe and FeSn, at 1.7 and 2.6 times the measured."}, "notes": ["BoltzTraP2 interpolated the bands from 13440 irreducible k-points. The sums over the Fermi surface are at 300 K, without spin–orbit coupling. The plasma frequency is Drude's, unscreened. All electrons are taken to have one mean free path λ, which isn't calculated. Correlations that make electrons heavier are left out."], "structure": {"cell": {"a": 4.266, "b": 14.551, "c": 4.231}, "sites": [["La", "2a", 0, 0, 0], ["Zn", "4j", 0, 0.4146, 0.5], ["Al", "4i", 0, 0.3123, 0], ["Al", "4j", 0, 0.1855, 0.5]], "relaxed_in": "r²SCAN", "starting_structure": "a calculated one from the Alexandria database"}, "values": {"plasma_frequency_eV": 5.27, "rms_fermi_velocity_1e5_m_per_s": 7.66, "resistivity_times_mean_free_path_1e-16_ohm_m2": 14.6, "lowest_plasma_frequency_eV": 4.3, "highest_plasma_frequency_eV": 5.93, "resistivity_times_mean_free_path_along_best_axis_1e-16_ohm_m2": 12.0, "resistivity_times_mean_free_path_along_worst_axis_1e-16_ohm_m2": 20.2}, "ground_state": {"method": "r²SCAN", "program": "dft", "energy_above_hull_meV_per_atom": 60, "magnetic_order": "none"}, "notes_on_the_results": {"notes": ["The plasma frequency is 5.93 eV along c, 5.44 along a and 4.30 along b, with a root mean square of 5.27. On their own k-mesh, these sums have 0.34 states per eV and atom at the Fermi level.", "The resistivity times λ is 12.0 × 10⁻¹⁶ Ω m² along c, 13.8 along a and 20.2 along b, with a harmonic mean of 14.6."]}, "run_times": {"this_property": ["r²SCAN single point with band energies (7 atoms, 336 k-points, bands at 116 k-points): 12 s on 4 vCPUs (AMD EPYC).", "r²SCAN single point with band energies, 15 runs (7 atoms, 336 k-points): from 7 s (bands at 320 k-points) to 24 s (bands at 2,484 k-points) on 16 vCPUs (AMD EPYC), summing to 3.7 min.", "BoltzTraP2, band interpolation and Boltzmann transport, 4 runs (7 atoms, 5 bands): from 13 s (116 irreducible k-points) to 33 s (1,836 irreducible k-points) on 4 vCPUs (Intel Xeon), summing to 83 s.", "BoltzTraP2, band interpolation and Boltzmann transport, 2 runs (7 atoms, 5 bands): 90 s (4,968 irreducible k-points) and 12 min (13,440 irreducible k-points) on 32 vCPUs.", "Together these used 8.3 vCPU-hours."]}}